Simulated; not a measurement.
{"formula": "MnPd8Cu2", "space_group": "C2/m", "property": "relaxed structure and formation energy", "method": {"name": "r²SCAN", "program": "dft", "known_error": "On magnetic metals in our tests, it missed measured formation enthalpies by 0.08 eV per atom and volumes by 2% on average. Its competing phases and elements may have used any of our builds. Put on one zero, their energies agreed within 0.13 meV per atom in nine of ten, but about one magnetic run in fifty ended in another state."}, "notes": ["A learned potential took the relaxation's first steps, and DFT finished it. No distortion of lower symmetry was looked for, except any that an order of spins or orbitals brings, so the crystal may be unstable against one.", "The hull is built from a list of measured and predicted phases of these elements, in the same method. Most of those were relaxed by a learned potential and then loosely by DFT, which in a few left the potential's cell as it was.", "In our tests the cohesive energies of 22 transition metals missed by 0.4 eV per atom on average, and a compound carries its elements' errors in proportion.", "The states at the Fermi level are averaged over about 0.1 eV.", "A label such as Pd1 counts that element's sites, in the structure's order.", "The formation energy is relative to antiferromagnetic δ-Mn (lower in r²SCAN than its usual form), fcc Pd (ferromagnetic in r²SCAN, unlike the real metal; the moments lower that metal by about 10 meV per Pd atom) and fcc Cu.", "Our list of phases has no other structure of this formula, so none was compared.", "r²SCAN can give a metal moments that are too large, or that the real one lacks, and can choose the wrong order."], "values": {"formation_energy_eV_per_atom": -0.175, "energy_above_hull_meV_per_atom": 14, "cohesive_energy_eV_per_atom": 4.16, "band_gap_eV": 0.0, "states_at_fermi_level_per_eV_per_atom": 0.82, "unenhanced_sommerfeld_coefficient_mJ_per_K2_per_mol_of_atoms": 1.93, "density_g_per_cm3": 10.88, "volume_Å3_per_atom": 14.33, "magnetic_order": "antiferromagnetic", "kind_of_order_is_decided_in_this_method": true, "net_moment_μB_per_formula_unit": 0.0, "dimensions_of_bonding": 3, "is_polar": false, "nearest_neighbours_Å": {"Pd–Cu": 2.64, "Pd–Pd": 2.69, "Mn–Pd": 2.71}, "neighbours": {"Mn": "12 Pd (2 at 2.71, 6 at 2.75 and 4 at 2.76 Å) [cuboctahedron]", "Pd1": "3 Cu at 2.66 Å, 8 Pd at 2.71 to 2.84 Å and 1 Mn at 2.75 Å [cuboctahedron]", "Pd2": "3 Cu (1 at 2.69 and 2 at 2.78 Å), 8 Pd at 2.69 to 2.76 Å and 1 Mn at 2.71 Å [cuboctahedron]", "Pd3": "3 Cu (1 at 2.64 and 2 at 2.66 Å), 7 Pd at 2.71 to 2.78 Å and 2 Mn at 2.76 Å [cuboctahedron]", "Pd4": "9 Pd at 2.70 to 2.78 Å, 1 Cu at 2.71 Å and 2 Mn at 2.75 Å [cuboctahedron]", "Cu": "10 Pd at 2.64 to 2.78 Å and 2 Cu at 2.75 Å [cuboctahedron]"}, "shortest_distances_of_other_pairs_Å": {"Mn–Cu": 3.79, "Mn–Mn": 3.87}, "lowest_mixture_of_other_formulas": [{"formula": "PdCu", "space_group": "Pm-3m", "share_of_atoms": 0.364, "formation_energy_eV_per_atom": -0.124, "structure_is_from": "the Materials Project"}, {"formula": "MnPd7", "space_group": "Fm-3m", "share_of_atoms": 0.364, "formation_energy_eV_per_atom": -0.198, "structure_is_from": "OQMD"}, {"formula": "MnPd5", "space_group": "Cmmm", "share_of_atoms": 0.273, "formation_energy_eV_per_atom": -0.261, "structure_is_by_analogy": true}], "energy_above_that_mixture_meV_per_atom": 14}, "structure": {"cell": {"a": 13.797, "b": 3.874, "c": 6.161, "beta": 106.72}, "sites": [["Mn", "2a", 0, 0, 0], ["Pd", "4i", 0.096, 0, 0.4573], ["Pd", "4i", 0.1821, 0, 0.9153], ["Pd", "4i", 0.3595, 0, 0.806], ["Pd", "4i", 0.4529, 0, 0.2698], ["Cu", "4i", 0.2729, 0, 0.3639]], "relaxed_in": "r²SCAN", "before_relaxation": {"source": "a calculated one from the Alexandria database", "space_group": "C2/m", "cell": {"a": 13.943, "b": 3.92, "c": 6.209, "beta": 106.43}, "sites": [["Mn", "2a", 0, 0, 0], ["Pd", "4i", 0.0956, 0, 0.4559], ["Pd", "4i", 0.1817, 0, 0.9142], ["Pd", "4i", 0.3607, 0, 0.8088], ["Pd", "4i", 0.4535, 0, 0.2697], ["Cu", "4i", 0.2729, 0, 0.3638]]}}, "notes_on_the_results": {"notes": ["The relaxed crystal is itself among the listed phases, one from Alexandria."]}, "run_times": {"relaxation_and_ground_state": ["The learned potential PET-OMat, first guess at the structure, which DFT may not use (11 atoms): 10 s on 4 vCPUs (AMD EPYC).", "r²SCAN single point (11 atoms, 72 k-points, spin-polarised): 20 s on 4 vCPUs (AMD EPYC).", "r²SCAN single point, 11 runs (spin-polarised): from 16 s (11 atoms, 336 k-points, light settings) to 58 s (22 atoms, 300 k-points) on 16 vCPUs (AMD EPYC), summing to 5.8 min.", "r²SCAN relaxation, 2 runs (spin-polarised): 25 s (11 atoms, 240 k-points, 5 steps) and 63 s (22 atoms, 300 k-points, 4 steps) on 16 vCPUs (AMD EPYC).", "r²SCAN single point with band energies (22 atoms, 300 k-points, bands at 232 k-points, spin-polarised): 1.9 min on 16 vCPUs (AMD EPYC).", "Together these used 2.5 vCPU-hours."]}}